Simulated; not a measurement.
{"material": "amorphous Ti₀.₆Y₀.₄O₁.₈ on GaN", "family": "amorphous insulators on GaN and silicon carbide", "design": {"channel": "GaN", "host": "Ti", "guest": "Y", "share": 0.4, "nitrogen": 0}, "what": "one cell of amorphous Ti₀.₆Y₀.₄O₁.₈", "formula": "Ti21Y14O63", "method": "Quenched from the melt with the learned potential PET-MAD, which also gave the vibrations, and relaxed with its cell in r²SCAN (our DFT code). The gap with vibrations is from one snapshot, so its difference from the gap at rest is noisy. A gap is at Γ. It passes over one filled level for every 20 anions, and up to as many empty ones that are spread over fewer than ten atoms. The optical permittivity is from r²SCAN in VASP.", "check_against_measurements": {"summary": "Barriers for holes were compared with 18 photoemission values from three groups, mostly of simple oxides on GaN. A change of insulator within one group's values was 0.63 eV off, against 1.03 eV for predicting no change, but among the metal oxides alone it was hardly better than predicting no change. Barriers for electrons failed the same check (1.6 eV off, no better than no change), and oxynitrides, the interface's own dipole and the other properties are unchecked.", "properties": {"barrier for holes": {"bar": "missed, with an error in a change of 0.63 eV, where 0.5 was allowed and predicting no change gives 1.03", "least_change_taken_as_resolved": "0.65 eV"}}, "failed": {"barrier for electrons": "an error in a change of 1.63 eV, against a bar of 0.50 and 1.60 for predicting no change"}}, "known_limit": "Against 12 measured cases on GaN and SiC, ten of this method's conduction edges were within about 0.8 eV, as often high as low. MgO's was about 3 eV too low, and that of an oxide of Al and Ti 1.5 eV too high. So a change in the barrier for electrons between insulators was no better than predicting none.", "caveats": ["By our own rule, a cell is partly crystallised if its cations' strongest Bragg peak is over half a perfect crystal's. Glassy ones have 0.15 to 0.4 of it, and some lie between.", "The hybrid's gaps of these glasses can miss those of real films by about 2 eV either way. Silica's is 9.9 eV against a measured 8.9 (Afanas'ev and Stesmans, 2000), and MgO's barriers on GaN are 2.3 eV for holes and 0.1 for electrons, against a measured 1.2 and 2.8 (Supardan and colleagues, 2019)."], "quench_ps": 14.1, "partly_crystallised": false, "density_g_cm3": 4.268, "optical_permittivity_zz": 4.312, "gap_ev": {"r2scan": 3.539, "hse06": 4.702, "dielectric_dependent_pbe0": 5.294, "dielectric_dependent_pbe0_with_vibrations": 5.266}, "cations": {"Ti": {"anions_around": 5.333, "median_bond_angstrom": 1.914}, "Y": {"anions_around": 6.929, "median_bond_angstrom": 2.328}}, "largest_force_left_ev_angstrom": 0.039, "structure_from_learned_potential": {"lattice_angstrom": [[10.83, 0.0, 0.0], [0.0, 10.83, 0.0], [0.0, 0.0, 10.83]], "sites_fractional": [["Ti", 0.7192, 0.1566, 0.1505], ["O", 0.5027, 0.2673, 0.5717], ["O", 0.4249, 0.83, 0.7851], ["O", 0.5613, 0.5123, 0.7786], ["Ti", 0.5692, 0.9619, 0.3819], ["Y", 0.3093, 0.0155, 0.5219], ["Y", 0.3176, 0.9997, 0.8717], ["Ti", 0.9535, 0.3152, 0.1679], ["O", 0.5482, 0.5709, 0.5024], ["O", 0.2654, 0.6373, 0.8261], ["O", 0.1262, 0.6796, 0.6101], ["Ti", 0.4736, 0.6575, 0.3714], ["O", 0.1535, 0.1905, 0.8527], ["O", 0.4286, 0.0623, 0.6999], ["O", 0.4017, 0.3401, 0.3711], ["Y", 0.2318, 0.4298, 0.2688], ["Ti", 0.7657, 0.0898, 0.8428], ["O", 0.0806, 0.2776, 0.3206], ["Ti", 0.1562, 0.7269, 0.9618], ["Y", 0.9583, 0.6054, 0.237], ["O", 0.6705, 0.0044, 0.2294], ["O", 0.8611, 0.2448, 0.8106], ["O", 0.5695, 0.4235, 0.0189], ["O", 0.9253, 0.9488, 0.2617], ["Y", 0.6747, 0.4453, 0.2034], ["Ti", 0.02, 0.2502, 0.7568], ["O", 0.3502, 0.3575, 0.727], ["O", 0.7801, 0.4834, 0.6535], ["Y", 0.6027, 0.8921, 0.0776], ["Ti", 0.3408, 0.3565, 0.5407], ["Ti", 0.7685, 0.6823, 0.988], ["O", 0.8923, 0.1808, 0.4695], ["O", 0.0576, 0.4373, 0.1302], ["O", 0.5851, 0.2416, 0.208], ["Ti", 0.5451, 0.2421, 0.4035], ["Ti", 0.1512, 0.1419, 0.2284], ["O", 0.5332, 0.5745, 0.2501], ["Ti", 0.4754, 0.2183, 0.7386], ["O", 0.0914, 0.4089, 0.8113], ["O", 0.8875, 0.747, 0.6361], ["Ti", 0.8561, 0.7657, 0.4759], ["O", 0.1373, 0.0686, 0.405], ["O", 0.417, 0.9598, 0.0503], ["O", 0.7323, 0.8797, 0.4285], ["O", 0.8698, 0.4168, 0.2784], ["Y", 0.4406, 0.2689, 0.0651], ["Y", 0.0057, 0.9034, 0.7065], ["O", 0.0524, 0.7325, 0.0975], ["O", 0.1663, 0.8955, 0.955], ["O", 0.6596, 0.3598, 0.3992], ["O", 0.2794, 0.2312, 0.1793], ["O", 0.0444, 0.1148, 0.6506], ["Y", 0.3118, 0.8365, 0.1918], ["O", 0.0974, 0.5395, 0.3633], ["Y", 0.9768, 0.5778, 0.728], ["Ti", 0.0586, 0.2043, 0.5016], ["O", 0.8207, 0.6128, 0.421], ["O", 0.8324, 0.5694, 0.8781], ["O", 0.0347, 0.1605, 0.1077], ["O", 0.4972, 0.9037, 0.5293], ["O", 0.35, 0.7046, 0.5488], ["O", 0.2135, 0.9076, 0.6847], ["O", 0.3128, 0.6338, 0.3124], ["O", 0.681, 0.9844, 0.7474], ["O", 0.4409, 0.0743, 0.3696], ["Ti", 0.0648, 0.912, 0.3588], ["O", 0.8005, 0.3058, 0.0687], ["Ti", 0.5535, 0.8825, 0.6886], ["Ti", 0.8245, 0.039, 0.3868], ["O", 0.1534, 0.9665, 0.1987], ["Ti", 0.6343, 0.5776, 0.6447], ["O", 0.6943, 0.0727, 0.9978], ["Ti", 0.2751, 0.7403, 0.6893], ["O", 0.9132, 0.0079, 0.8607], ["O", 0.3111, 0.4154, 0.9951], ["O", 0.3056, 0.6948, 0.0529], ["Y", 0.9859, 0.9425, 0.0579], ["O", 0.7848, 0.6004, 0.1298], ["O", 0.5013, 0.8211, 0.2848], ["Y", 0.4394, 0.5832, 0.9399], ["O", 0.8443, 0.1664, 0.2539], ["O", 0.2413, 0.2218, 0.5411], ["O", 0.3845, 0.1972, 0.8928], ["O", 0.0112, 0.3449, 0.5963], ["O", 0.8074, 0.839, 0.0279], ["O", 0.015, 0.7471, 0.3868], ["O", 0.0337, 0.7343, 0.8382], ["Ti", 0.1881, 0.6585, 0.4495], ["O", 0.2565, 0.4874, 0.5046], ["O", 0.6012, 0.7075, 0.9837], ["Ti", 0.242, 0.3393, 0.8602], ["O", 0.6414, 0.7421, 0.6766], ["O", 0.225, 0.843, 0.3966], ["Y", 0.7188, 0.3976, 0.8717], ["O", 0.6257, 0.2245, 0.8071], ["O", 0.6638, 0.105, 0.4381], ["Y", 0.839, 0.3959, 0.4771], ["O", 0.9485, 0.9436, 0.4937]]}, "structure_after_r2scan": {"lattice_angstrom": [[10.899, 0.026, 0.059], [0.026, 10.7, 0.212], [0.059, 0.212, 10.874]], "sites_fractional": [["Ti", 0.7205, 0.1595, 0.1502], ["O", 0.5009, 0.2625, 0.5653], ["O", 0.4273, 0.8209, 0.7873], ["O", 0.5571, 0.5142, 0.778], ["Ti", 0.5699, 0.9603, 0.3827], ["Y", 0.3097, 0.0138, 0.5204], ["Y", 0.3194, 0.9967, 0.8701], ["Ti", 0.9514, 0.3225, 0.1686], ["O", 0.5484, 0.5674, 0.5005], ["O", 0.2645, 0.6344, 0.8299], ["O", 0.1257, 0.6776, 0.6134], ["Ti", 0.4725, 0.6537, 0.3687], ["O", 0.1615, 0.1818, 0.85], ["O", 0.4313, 0.0582, 0.6998], ["O", 0.4, 0.3436, 0.3664], ["Y", 0.229, 0.4339, 0.265], ["Ti", 0.7666, 0.0893, 0.8412], ["O", 0.079, 0.2809, 0.3197], ["Ti", 0.1538, 0.7257, 0.9663], ["Y", 0.9535, 0.6115, 0.2437], ["O", 0.6714, 0.004, 0.228], ["O", 0.8646, 0.2469, 0.8145], ["O", 0.5678, 0.4247, 0.0181], ["O", 0.9263, 0.9533, 0.2635], ["Y", 0.6739, 0.4467, 0.2003], ["Ti", 0.0233, 0.2431, 0.759], ["O", 0.3535, 0.3533, 0.7192], ["O", 0.7759, 0.4798, 0.6587], ["Y", 0.6054, 0.8932, 0.0787], ["Ti", 0.3403, 0.3533, 0.5349], ["Ti", 0.7705, 0.6866, 0.9864], ["O", 0.8918, 0.1806, 0.4712], ["O", 0.0553, 0.4473, 0.1303], ["O", 0.5848, 0.2426, 0.2061], ["Ti", 0.5439, 0.2421, 0.3991], ["Ti", 0.1475, 0.1455, 0.2286], ["O", 0.5301, 0.5751, 0.2455], ["Ti", 0.4792, 0.2157, 0.7354], ["O", 0.0946, 0.4021, 0.8065], ["O", 0.8893, 0.7454, 0.6432], ["Ti", 0.8566, 0.7667, 0.4838], ["O", 0.1362, 0.069, 0.4056], ["O", 0.4181, 0.9555, 0.0483], ["O", 0.7332, 0.8799, 0.4312], ["O", 0.8683, 0.4207, 0.2807], ["Y", 0.4394, 0.2672, 0.0639], ["Y", 0.0093, 0.9, 0.7095], ["O", 0.0539, 0.7384, 0.1043], ["O", 0.1627, 0.8963, 0.9511], ["O", 0.6592, 0.3599, 0.3957], ["O", 0.2765, 0.2346, 0.1787], ["O", 0.0452, 0.1112, 0.6515], ["Y", 0.3105, 0.8344, 0.1911], ["O", 0.0977, 0.5413, 0.3624], ["Y", 0.9749, 0.5726, 0.7335], ["Ti", 0.057, 0.2066, 0.5019], ["O", 0.8228, 0.6126, 0.4286], ["O", 0.8307, 0.5681, 0.8811], ["O", 0.032, 0.1681, 0.1086], ["O", 0.4972, 0.9035, 0.5313], ["O", 0.349, 0.7011, 0.5492], ["O", 0.2162, 0.9049, 0.6842], ["O", 0.3115, 0.6368, 0.3128], ["O", 0.677, 0.9784, 0.7595], ["O", 0.4427, 0.0755, 0.3674], ["Ti", 0.0652, 0.913, 0.3607], ["O", 0.8004, 0.3142, 0.0698], ["Ti", 0.553, 0.8812, 0.6914], ["Ti", 0.8252, 0.0413, 0.388], ["O", 0.1535, 0.9688, 0.1987], ["Ti", 0.6321, 0.5769, 0.6424], ["O", 0.6983, 0.0796, 0.9976], ["Ti", 0.2733, 0.7347, 0.6886], ["O", 0.9154, 0.0086, 0.8581], ["O", 0.313, 0.4126, 0.9849], ["O", 0.3032, 0.6924, 0.0541], ["Y", 0.9872, 0.9474, 0.0593], ["O", 0.784, 0.6069, 0.1323], ["O", 0.5005, 0.8217, 0.2867], ["Y", 0.4407, 0.5891, 0.9374], ["O", 0.841, 0.172, 0.2563], ["O", 0.2401, 0.2189, 0.5386], ["O", 0.392, 0.1939, 0.8917], ["O", 0.0096, 0.3435, 0.596], ["O", 0.8103, 0.8431, 0.0285], ["O", 0.0137, 0.7474, 0.393], ["O", 0.0336, 0.727, 0.8438], ["Ti", 0.1871, 0.6568, 0.4514], ["O", 0.254, 0.4868, 0.5042], ["O", 0.6047, 0.7123, 0.9811], ["Ti", 0.2469, 0.3353, 0.8538], ["O", 0.6441, 0.7426, 0.6682], ["O", 0.2238, 0.8425, 0.3975], ["Y", 0.7166, 0.3985, 0.8717], ["O", 0.6315, 0.2259, 0.7956], ["O", 0.6631, 0.104, 0.4355], ["Y", 0.8336, 0.3967, 0.4806], ["O", 0.9474, 0.9418, 0.4955]]}, "run_times": ["r²SCAN and HSE06 on the channel's crystal in our DFT code (4 atoms): 11 s on 16 vCPUs (Intel Xeon).", "melt, quench and vibrations of the glass with PET-MAD, 6 runs (98 atoms): 1,936 to 2,183 s each on 4 vCPUs (AMD EPYC).", "r²SCAN relaxation of the glass in our DFT code, 6 runs (98 atoms): 217 to 572 s each on 16 vCPUs (AMD EPYC, Intel Xeon).", "levels of the glass in our DFT code, once with HSE06 and twice with dielectric-dependent PBE0, 6 runs (98 atoms): 278 to 451 s each on 16 vCPUs (AMD EPYC).", "melt and quench of the insulator on the channel with PET-MAD, 10 runs (289 atoms): 900 to 3,690 s each on 16 vCPUs (AMD EPYC, Intel Xeon).", "r²SCAN relaxation of the stack in our DFT code, 10 runs (379 atoms): 328 to 873 s each on 16 vCPUs (AMD EPYC, Intel Xeon)."]}